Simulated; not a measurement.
{"formula": "C14H11N3O5", "space_group": "P-1", "property": "spin–orbit splittings at the band edges", "method": {"name": "r²SCAN with spin–orbit coupling", "program": "dft", "known_error": "In our tests on 11 semiconductors with no atom heavier than tellurium, r²SCAN's split-off energies were typically 5% under the measured ones (in Carrier and Wei, arXiv:cond-mat/0403409), while its gaps are usually too narrow, and its spin splittings have had only one test against measurement (Sakano et al., arXiv:1205.3005)."}, "notes": ["The bands, and so the gap, were made self-consistent with spin–orbit coupling, with no atom moved.", "The crystal has an inversion, which with time reversal keeps every level twofold, so no band's spins are split.", "Coordinates of k are in the reciprocal axes of the conventional cell.", "The remaining notes are on the crystal's structure and ground state.", "In a crystal of molecules, the gap in r²SCAN+rVV10 was typically 35 to 45% narrower than by G₀W₀ in our tests."], "caution": "The crystal's structure or ground state is in some doubt; see the notes after the results.", "values": {"r²SCAN_gap_without_the_coupling_eV": 2.09, "r²SCAN_gap_with_the_coupling_eV": 2.09, "valence_top_at": "zone-boundary point k = (0.5, 0.5, 0.5)", "conduction_bottom_at": "near k = (0.25, 0.17, 0)", "valence_spin_splitting_meV": 0, "valence_spin_splitting_coefficient_α_eV_Å": 0, "conduction_spin_splitting_meV": 0, "conduction_spin_splitting_coefficient_α_eV_Å": 0}, "structure": {"cell": {"a": 7.417, "b": 7.943, "c": 12.181, "alpha": 74.32, "beta": 73.86, "gamma": 87.91}, "sites": [["C", "2i", 0.0318, 0.1572, 0.2377], ["C", "2i", 0.0292, 0.3301, 0.9199], ["C", "2i", 0.0692, 0.8296, 0.0818], ["C", "2i", 0.1251, 0.2201, 0.6021], ["C", "2i", 0.1281, 0.3057, 0.2332], ["C", "2i", 0.1387, 0.1783, 0.7187], ["C", "2i", 0.1282, 0.0277, 0.1895], ["C", "2i", 0.2848, 0.2678, 0.5077], ["C", "2i", 0.3125, 0.1887, 0.7406], ["C", "2i", 0.32, 0.3249, 0.1779], ["C", "2i", 0.3236, 0.0439, 0.142], ["C", "2i", 0.42, 0.1939, 0.1349], ["C", "2i", 0.4572, 0.2747, 0.5314], ["C", "2i", 0.4726, 0.2382, 0.6465], ["H", "2i", 0.0107, 0.785, 0.4141], ["H", "2i", 0.0778, 0.5965, 0.0333], ["H", "2i", 0.0544, 0.4066, 0.2697], ["H", "2i", 0.106, 0.4127, 0.8337], ["H", "2i", 0.1193, 0.8541, 0.7254], ["H", "2i", 0.1286, 0.289, 0.9725], ["H", "2i", 0.2772, 0.301, 0.417], ["H", "2i", 0.3223, 0.1534, 0.8308], ["H", "2i", 0.3984, 0.9399, 0.1095], ["H", "2i", 0.392, 0.7541, 0.3379], ["H", "2i", 0.4295, 0.7912, 0.9037], ["O", "2i", 0.1882, 0.9114, 0.9938], ["O", "2i", 0.2229, 0.6676, 0.5441], ["O", "2i", 0.3279, 0.6003, 0.205], ["O", "2i", 0.3851, 0.6609, 0.668], ["O", "2i", 0.4194, 0.4865, 0.9008], ["N", "2i", 0.0251, 0.8829, 0.1863], ["N", "2i", 0.4169, 0.4897, 0.16], ["N", "2i", 0.3725, 0.6813, 0.5667]], "relaxed_in": "r²SCAN+rVV10", "starting_structure": "a measured one from the Crystallography Open Database"}, "ground_state": {"method": "r²SCAN+rVV10", "program": "dft", "energy_above_hull_meV_per_atom": 419, "magnetic_order": "none"}, "notes_on_the_results": {"notes": ["Without the coupling, neither edge is a threefold level that lies clear of the other bands, so no split-off energy is given.", "The remaining notes are on the crystal's structure and ground state.", "The crystal's relaxation moved far from the starting structure."]}, "run_times": {"this_property": ["r²SCAN single point, 2 runs (66 atoms): 7 s (18 k-points) and 17 s (72 k-points) on 16 vCPUs (AMD EPYC).", "r²SCAN single point with band energies, 3 runs (66 atoms, 18 k-points): from 11 s (bands at 45 k-points) to 26 s (bands at 82 k-points) on 16 vCPUs, summing to 54 s.", "r²SCAN+SOC single point with band energies (66 atoms, 18 k-points, with a search for the band edges over many further k-points): 31 s on 16 vCPUs (Intel Xeon).", "Together these used 29 vCPU-minutes."]}}